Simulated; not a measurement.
{"material": "monolayer HfSe₂ on PdTe₂", "family": "contacts to monolayer semiconductors", "design": {"channel": "HfSe2", "contact": "PdTe2", "face": null}, "system": "monolayer HfSe₂ on PdTe₂", "channel": "HfSe₂", "contact": "PdTe₂", "contact_structure": "1T", "contact_face": "(0001)", "method": "One unstrained sheet on a slab of the contact, relaxed in r²SCAN+rVV10 by our DFT code, with 0.1 eV of Gaussian smearing, from a structure that the learned potential PET-MAD had chosen and relaxed. The free sheet's HSE06 band edges, with spin–orbit shifts from r²SCAN in VASP, are placed by the electrostatic potential at the sheet's innermost atoms. The values are the cells' weighted mean.", "check_against_measurements": {"summary": "Against published spectra of 18 monolayers on clean conductors (such as those of Bruix et al.), hole barriers were 0.20 eV off (root mean square, and 0.64 at worst), and the change from one channel to another 0.13 eV off, while three monolayer transistors' electron barriers (Xing et al. and Liu et al.) were 0.16 to 0.63 eV under the calculated ones. The change from one contact to another is much less sure: in those spectra it was 0.23 eV off, no better than predicting no change (0.20), and in devices, mostly of thicker flakes that were calculated as one sheet, it was 0.34 eV off against 0.42, a gain that rests on one laboratory's series, with only 5 of 14 large calculated changes measured at half their size or more. One more measured contact gave no result, as its relaxation didn't settle. A later comparison, with one spectrum each of MoSSe, WSSe, PtTe₂, phosphorene, arsenene and PbI₂ (such as that of Sakano et al.), was worse: their hole barriers were 0.38 eV off (0.73 for phosphorene), and a change of channel 0.41 eV, against 0.73 for predicting none. Beyond those, only the dichalcogenides of Mo and W, PtSe₂, InSe and GaSe were compared. The other properties, the metallic compounds and most of the other contacts weren't.", "properties": {"electron barrier": {"bar": "missed, with an error of 0.23 eV in a change of contact in spectra, against 0.20 for predicting no change, though it met the bar in devices and, over all the spectra, for a change of channel", "least_change_taken_as_resolved": "0.45 eV"}, "hole barrier": {"bar": "missed, with an error of 0.23 eV in a change of contact in spectra, against 0.20 for predicting no change, though it met the bar in devices and, over all the spectra, for a change of channel", "least_change_taken_as_resolved": "0.45 eV"}}, "failed": {"a barrier's change between two contacts, against spectra": "an error in a change of 0.23 eV, against a bar of 0.40 and 0.20 for predicting no change, though it beat that against devices"}}, "limits": "This is an ideal, clean and static contact to an undoped sheet, unlike a metal that is evaporated straight onto one. The free sheet's edges are moved rigidly, which leaves out the contact's screening of the gap and the mixing of their states. Barriers read from transistors can be far lower. Only pure Fe, Co and Ni have spin, and no charge density wave is looked for, though a contact's free top layer can relax into one. The sheet can shift one thin slab's work function by up to about 0.3 eV.", "definitions": "The electron barrier is the sheet's conduction edge less the Fermi level, and the hole barrier the Fermi level less its valence edge. The spacing is between the two facing planes of atoms. The work of separation parts the two without letting either relax.", "free_sheet": {"structure": "1T", "lattice_A": [3.754, 3.754], "ionisation_energy_eV": 5.908, "electron_affinity_eV": 4.772}, "values": {"electron_barrier_eV": 0.275, "hole_barrier_eV": 0.861, "work_function_of_slab_underside_eV": 4.79, "vacuum_level_change_on_adding_sheet_eV": 0.248, "rigid_work_of_separation_J_per_m2": 0.264, "spacing_between_outer_planes_A": 3.425}, "cells": [{"contact_thickness": "2 layers", "contact_strains": [0.0284, 0.0284], "area_A2": 195.32, "weight": 0.553, "values": {"electron_barrier_eV": 0.272, "hole_barrier_eV": 0.864, "work_function_of_slab_underside_eV": 4.794, "vacuum_level_change_on_adding_sheet_eV": 0.239, "rigid_work_of_separation_J_per_m2": 0.262, "spacing_between_outer_planes_A": 3.393}, "largest_force_eV_per_A": 0.007, "structure_from_learned_potential": {"cell_A": [[15.018, 0.0, 0.0], [-7.509, 13.006, 0.0], [0.0, 0.0, 28.243]], "symbols": ["Hf", "Se", "Se", "Hf", "Se", "Se", "Hf", "Se", "Se", "Hf", "Se", "Se", "Hf", "Se", "Se", "Hf", "Se", "Se", "Hf", "Se", "Se", "Hf", "Se", "Se", "Hf", "Se", "Se", "Hf", "Se", "Se", "Hf", "Se", "Se", "Hf", "Se", "Se", "Hf", "Se", "Se", "Hf", "Se", "Se", "Hf", "Se", "Se", "Hf", "Se", "Se", "Te", "Te", "Te", "Te", "Te", "Te", "Te", "Te", "Te", "Te", "Te", "Te", "Te", "Pd", "Pd", "Pd", "Pd", "Pd", "Pd", "Pd", "Pd", "Pd", "Pd", "Pd", "Pd", "Pd", "Te", "Te", "Te", "Te", "Te", "Te", "Te", "Te", "Te", "Te", "Te", "Te", "Te", "Te", "Te", "Te", "Te", "Te", "Te", "Te", "Te", "Te", "Te", "Te", "Te", "Te", "Pd", "Pd", "Pd", "Pd", "Pd", "Pd", "Pd", "Pd", "Pd", "Pd", "Pd", "Pd", "Pd", "Te", "Te", "Te", "Te", "Te", "Te", "Te", "Te", "Te", "Te", "Te", "Te", "Te"], "positions_A": [[1.339, 5.524, 19.671], [1.324, 7.718, 21.185], [3.197, 6.601, 18.076], [-0.547, 8.782, 19.614], [-0.559, 10.952, 21.163], [1.328, 9.873, 18.048], [-2.44, 12.024, 19.613], [-2.417, 14.184, 21.185], [-0.563, 13.125, 18.048], [-4.311, 15.268, 19.67], [-4.287, 17.453, 21.206], [-2.45, 16.354, 18.076], [5.082, 5.524, 19.627], [5.069, 7.697, 21.179], [6.954, 6.618, 18.06], [3.199, 8.783, 19.625], [3.168, 10.946, 21.19], [5.069, 9.892, 18.082], [1.311, 12.042, 19.618], [1.3, 14.2, 21.19], [3.207, 13.148, 18.102], [-0.561, 15.289, 19.625], [-0.554, 17.456, 21.179], [1.337, 16.379, 18.082], [8.831, 5.542, 19.633], [8.828, 7.708, 21.183], [10.73, 6.612, 18.084], [6.94, 8.779, 19.634], [6.939, 10.934, 21.214], [8.816, 9.877, 18.085], [5.058, 12.04, 19.681], [5.053, 14.204, 21.243], [6.937, 13.132, 18.145], [3.19, 15.303, 19.678], [3.188, 17.479, 21.213], [5.095, 16.371, 18.144], [12.597, 5.538, 19.677], [12.595, 7.727, 21.189], [14.481, 6.591, 18.095], [10.706, 8.778, 19.63], [10.722, 10.942, 21.189], [12.583, 9.858, 18.048], [8.815, 12.019, 19.677], [8.844, 14.187, 21.239], [10.675, 13.11, 18.094], [6.951, 15.283, 19.72], [6.965, 17.475, 21.239], [8.82, 16.348, 18.138], [0.03, -0.008, 14.69], [4.075, 1.032, 14.718], [1.157, 4.028, 14.691], [-1.765, 7.006, 14.718], [-4.614, 10.008, 14.718], [8.096, 1.994, 14.712], [5.21, 5.022, 14.699], [2.316, 7.999, 14.715], [-0.568, 11.001, 14.745], [12.116, 2.98, 14.685], [9.225, 5.987, 14.696], [6.378, 8.983, 14.7], [3.49, 11.965, 14.713], [1.75, 1.68, 13.416], [5.791, 2.678, 13.406], [2.894, 5.678, 13.399], [-0.004, 8.669, 13.437], [-2.875, 11.68, 13.44], [9.815, 3.658, 13.396], [6.937, 6.666, 13.381], [4.057, 9.653, 13.407], [1.167, 12.658, 13.435], [-1.166, 4.671, 13.414], [-4.053, 7.67, 13.411], [8.103, 10.665, 13.403], [12.719, 0.648, 13.411], [-0.57, 2.336, 12.124], [3.482, 3.345, 12.114], [0.571, 6.341, 12.128], [-2.312, 9.347, 12.145], [-5.18, 12.35, 12.132], [7.518, 4.336, 12.096], [4.628, 7.332, 12.097], [1.737, 10.324, 12.141], [6.372, 0.335, 12.141], [11.544, 5.341, 12.115], [8.668, 8.34, 12.101], [5.788, 11.324, 12.114], [10.405, 1.318, 12.125], [0.0, 0.0, 9.6], [4.043, 1.0, 9.6], [1.155, 4.002, 9.6], [-1.733, 7.003, 9.6], [-4.621, 10.004, 9.6], [8.086, 2.001, 9.6], [5.198, 5.002, 9.6], [2.31, 8.004, 9.6], [-0.578, 11.005, 9.6], [12.13, 3.001, 9.6], [9.242, 6.003, 9.6], [6.354, 9.004, 9.6], [3.466, 12.005, 9.6], [1.733, 1.667, 8.309], [5.776, 2.668, 8.309], [2.888, 5.669, 8.309], [0.0, 8.671, 8.309], [-2.888, 11.672, 8.309], [9.819, 3.668, 8.309], [6.931, 6.67, 8.309], [4.043, 9.671, 8.309], [1.155, 12.672, 8.309], [-1.155, 4.669, 8.309], [-4.043, 7.67, 8.309], [8.086, 10.672, 8.309], [12.707, 0.667, 8.309], [-0.578, 2.334, 7.0], [3.466, 3.335, 7.0], [0.578, 6.336, 7.0], [-2.31, 9.338, 7.0], [-5.198, 12.339, 7.0], [7.509, 4.335, 7.0], [4.621, 7.337, 7.0], [1.733, 10.338, 7.0], [6.354, 0.334, 7.0], [11.552, 5.336, 7.0], [8.664, 8.337, 7.0], [5.776, 11.338, 7.0], [10.397, 1.334, 7.0]]}, "structure_after_dft": {"cell_A": [[15.018, 0.0, 0.0], [-7.509, 13.006, 0.0], [0.0, 0.0, 28.243]], "symbols": ["Hf", "Se", "Se", "Hf", "Se", "Se", "Hf", "Se", "Se", "Hf", "Se", "Se", "Hf", "Se", "Se", "Hf", "Se", "Se", "Hf", "Se", "Se", "Hf", "Se", "Se", "Hf", "Se", "Se", "Hf", "Se", "Se", "Hf", "Se", "Se", "Hf", "Se", "Se", "Hf", "Se", "Se", "Hf", "Se", "Se", "Hf", "Se", "Se", "Hf", "Se", "Se", "Te", "Te", "Te", "Te", "Te", "Te", "Te", "Te", "Te", "Te", "Te", "Te", "Te", "Pd", "Pd", "Pd", "Pd", "Pd", "Pd", "Pd", "Pd", "Pd", "Pd", "Pd", "Pd", "Pd", "Te", "Te", "Te", "Te", "Te", "Te", "Te", "Te", "Te", "Te", "Te", "Te", "Te", "Te", "Te", "Te", "Te", "Te", "Te", "Te", "Te", "Te", "Te", "Te", "Te", "Te", "Pd", "Pd", "Pd", "Pd", "Pd", "Pd", "Pd", "Pd", "Pd", "Pd", "Pd", "Pd", "Pd", "Te", "Te", "Te", "Te", "Te", "Te", "Te", "Te", "Te", "Te", "Te", "Te", "Te"], "positions_A": [[1.332, 5.532, 19.646], [1.324, 7.723, 21.159], [3.189, 6.601, 18.042], [-0.55, 8.787, 19.577], [-0.557, 10.952, 21.135], [1.326, 9.874, 18.011], [-2.434, 12.031, 19.578], [-2.412, 14.184, 21.159], [-0.558, 13.124, 18.011], [-4.307, 15.279, 19.645], [-4.284, 17.457, 21.182], [-2.45, 16.353, 18.041], [5.08, 5.531, 19.591], [5.072, 7.698, 21.145], [6.955, 6.62, 18.023], [3.199, 8.787, 19.588], [3.169, 10.944, 21.164], [5.068, 9.897, 18.048], [1.317, 12.042, 19.582], [1.299, 14.197, 21.163], [3.214, 13.149, 18.071], [-0.557, 15.289, 19.587], [-0.553, 17.455, 21.144], [1.345, 16.374, 18.047], [8.832, 5.54, 19.594], [8.832, 7.706, 21.146], [10.735, 6.61, 18.044], [6.948, 8.784, 19.596], [6.943, 10.93, 21.189], [8.818, 9.887, 18.046], [5.066, 12.04, 19.654], [5.053, 14.2, 21.231], [6.941, 13.142, 18.124], [3.195, 15.298, 19.654], [3.186, 17.48, 21.188], [5.101, 16.369, 18.122], [12.594, 5.541, 19.648], [12.594, 7.731, 21.16], [14.478, 6.592, 18.063], [10.71, 8.784, 19.586], [10.728, 10.939, 21.16], [12.585, 9.864, 18.009], [8.825, 12.029, 19.651], [8.85, 14.186, 21.226], [10.677, 13.118, 18.064], [6.954, 15.288, 19.71], [6.963, 17.481, 21.226], [8.816, 16.35, 18.118], [0.021, -0.005, 14.641], [4.064, 1.028, 14.666], [1.152, 4.023, 14.644], [-1.765, 7.006, 14.668], [-4.619, 10.009, 14.671], [8.09, 1.998, 14.668], [5.207, 5.02, 14.66], [2.31, 7.999, 14.671], [-0.575, 11.003, 14.692], [12.113, 2.989, 14.642], [9.221, 5.998, 14.659], [6.37, 8.987, 14.658], [3.481, 11.974, 14.664], [1.744, 1.677, 13.363], [5.786, 2.678, 13.361], [2.893, 5.677, 13.356], [-0.006, 8.67, 13.386], [-2.881, 11.678, 13.386], [9.811, 3.666, 13.355], [6.932, 6.668, 13.341], [4.05, 9.656, 13.362], [1.16, 12.663, 13.384], [-1.166, 4.673, 13.364], [-4.056, 7.672, 13.364], [8.094, 10.665, 13.357], [12.711, 0.655, 13.363], [-0.576, 2.335, 12.078], [3.479, 3.345, 12.069], [0.572, 6.341, 12.082], [-2.316, 9.343, 12.095], [-5.187, 12.343, 12.083], [7.511, 4.339, 12.054], [4.625, 7.332, 12.055], [1.733, 10.326, 12.093], [6.365, 0.336, 12.092], [11.538, 5.341, 12.071], [8.661, 8.336, 12.057], [5.781, 11.323, 12.071], [10.396, 1.324, 12.081], [0.0, 0.0, 9.681], [4.043, 1.0, 9.681], [1.155, 4.002, 9.681], [-1.733, 7.003, 9.681], [-4.621, 10.004, 9.681], [8.086, 2.001, 9.681], [5.198, 5.002, 9.681], [2.31, 8.004, 9.681], [-0.578, 11.005, 9.681], [12.13, 3.001, 9.681], [9.242, 6.003, 9.681], [6.354, 9.004, 9.681], [3.466, 12.005, 9.681], [1.733, 1.667, 8.393], [5.776, 2.668, 8.393], [2.888, 5.669, 8.393], [0.0, 8.671, 8.393], [-2.888, 11.672, 8.393], [9.819, 3.668, 8.393], [6.931, 6.67, 8.393], [4.043, 9.671, 8.393], [1.155, 12.672, 8.393], [-1.155, 4.669, 8.393], [-4.043, 7.67, 8.393], [8.086, 10.672, 8.393], [12.707, 0.667, 8.393], [-0.578, 2.334, 7.089], [3.466, 3.335, 7.089], [0.578, 6.336, 7.089], [-2.31, 9.338, 7.089], [-5.198, 12.339, 7.089], [7.509, 4.335, 7.089], [4.621, 7.337, 7.089], [1.733, 10.338, 7.089], [6.354, 0.334, 7.089], [11.552, 5.336, 7.089], [8.664, 8.337, 7.089], [5.776, 11.338, 7.089], [10.397, 1.334, 7.089]]}}, {"contact_thickness": "2 layers", "contact_strains": [-0.0351, -0.0351], "area_A2": 158.7, "weight": 0.447, "values": {"electron_barrier_eV": 0.278, "hole_barrier_eV": 0.858, "work_function_of_slab_underside_eV": 4.784, "vacuum_level_change_on_adding_sheet_eV": 0.259, "rigid_work_of_separation_J_per_m2": 0.266, "spacing_between_outer_planes_A": 3.464}, "largest_force_eV_per_A": 0.008, "structure_from_learned_potential": {"cell_A": [[-9.386, -9.754, 0.0], [3.754, -13.006, 0.0], [0.0, 0.0, 29.198]], "symbols": ["Hf", "Se", "Se", "Hf", "Se", "Se", "Hf", "Se", "Se", "Hf", "Se", "Se", "Hf", "Se", "Se", "Hf", "Se", "Se", "Hf", "Se", "Se", "Hf", "Se", "Se", "Hf", "Se", "Se", "Hf", "Se", "Se", "Hf", "Se", "Se", "Hf", "Se", "Se", "Hf", "Se", "Se", "Te", "Te", "Te", "Te", "Te", "Te", "Te", "Te", "Te", "Te", "Te", "Te", "Pd", "Pd", "Pd", "Pd", "Pd", "Pd", "Pd", "Pd", "Pd", "Pd", "Pd", "Pd", "Te", "Te", "Te", "Te", "Te", "Te", "Te", "Te", "Te", "Te", "Te", "Te", "Te", "Te", "Te", "Te", "Te", "Te", "Te", "Te", "Te", "Te", "Te", "Te", "Pd", "Pd", "Pd", "Pd", "Pd", "Pd", "Pd", "Pd", "Pd", "Pd", "Pd", "Pd", "Te", "Te", "Te", "Te", "Te", "Te", "Te", "Te", "Te", "Te", "Te", "Te"], "positions_A": [[-8.734, -29.25, 20.618], [-8.711, -27.081, 22.175], [-6.86, -28.164, 19.044], [-10.602, -25.998, 20.651], [-10.599, -23.806, 22.173], [-8.736, -24.924, 19.061], [-12.476, -22.734, 20.616], [-12.48, -20.556, 22.15], [-10.6, -21.661, 19.036], [-6.849, -25.996, 20.605], [-6.855, -23.823, 22.155], [-4.978, -24.903, 19.035], [-8.727, -22.744, 20.605], [-8.742, -20.566, 22.15], [-6.86, -21.643, 19.043], [-10.61, -19.485, 20.589], [-10.601, -17.324, 22.15], [-8.727, -18.389, 19.035], [-4.987, -22.738, 20.603], [-4.998, -20.576, 22.172], [-3.114, -21.639, 19.059], [-6.863, -19.478, 20.615], [-6.867, -17.311, 22.171], [-4.972, -18.384, 19.089], [-8.729, -16.227, 20.604], [-8.725, -14.061, 22.155], [-6.836, -15.142, 19.056], [-3.111, -19.489, 20.649], [-3.101, -17.314, 22.198], [-1.237, -18.406, 19.091], [-4.974, -16.224, 20.646], [-4.976, -14.04, 22.171], [-3.086, -15.16, 19.089], [-6.851, -12.975, 20.603], [-6.86, -10.808, 22.155], [-4.966, -11.896, 19.044], [-4.986, -9.733, 20.607], [-4.973, -7.573, 22.174], [-3.112, -8.647, 19.038], [0.029, -0.004, 15.558], [-4.682, -4.85, 15.529], [-0.934, -3.768, 15.561], [-5.604, -8.667, 15.556], [-1.859, -7.568, 15.584], [1.873, -6.519, 15.558], [-6.581, -12.473, 15.561], [-2.829, -11.374, 15.586], [0.951, -10.311, 15.586], [-3.774, -15.18, 15.532], [-0.006, -14.07, 15.56], [-4.669, -18.983, 15.53], [0.633, -2.164, 14.081], [-4.046, -7.036, 14.099], [-0.315, -5.95, 14.104], [-5.002, -10.846, 14.104], [-1.246, -9.752, 14.135], [-6.881, -18.438, 14.101], [-5.962, -14.64, 14.084], [-2.197, -13.536, 14.103], [1.58, -12.459, 14.106], [-3.124, -17.339, 14.07], [0.633, -16.23, 14.085], [-4.04, -21.145, 14.082], [-7.179, -10.306, 12.641], [-2.496, -5.398, 12.659], [1.24, -4.334, 12.642], [-3.428, -9.215, 12.682], [0.309, -8.128, 12.683], [-5.33, -16.808, 12.65], [-4.39, -13.011, 12.659], [-0.619, -11.91, 12.684], [3.147, -10.844, 12.659], [-1.563, -15.693, 12.651], [2.201, -14.612, 12.644], [-2.48, -19.51, 12.649], [0.0, 0.0, 9.91], [-4.693, -4.877, 9.91], [-0.939, -3.793, 9.91], [-5.632, -8.671, 9.91], [-1.877, -7.587, 9.91], [1.877, -6.503, 9.91], [-6.57, -12.464, 9.91], [-2.816, -11.38, 9.91], [0.939, -10.296, 9.91], [-3.754, -15.174, 9.91], [0.0, -14.09, 9.91], [-4.693, -18.967, 9.91], [0.626, -2.168, 8.472], [-4.067, -7.045, 8.472], [-0.313, -5.961, 8.472], [-5.006, -10.838, 8.472], [-1.252, -9.754, 8.472], [-6.883, -18.425, 8.472], [-5.945, -14.632, 8.472], [-2.19, -13.548, 8.472], [1.564, -12.464, 8.472], [-3.129, -17.341, 8.472], [0.626, -16.257, 8.472], [-4.067, -21.134, 8.472], [-7.196, -10.296, 7.0], [-2.503, -5.419, 7.0], [1.252, -4.335, 7.0], [-3.442, -9.212, 7.0], [0.313, -8.129, 7.0], [-5.319, -16.799, 7.0], [-4.38, -13.006, 7.0], [-0.626, -11.922, 7.0], [3.129, -10.838, 7.0], [-1.564, -15.715, 7.0], [2.19, -14.632, 7.0], [-2.503, -19.509, 7.0]]}, "structure_after_dft": {"cell_A": [[-9.386, -9.754, 0.0], [3.754, -13.006, 0.0], [0.0, 0.0, 29.198]], "symbols": ["Hf", "Se", "Se", "Hf", "Se", "Se", "Hf", "Se", "Se", "Hf", "Se", "Se", "Hf", "Se", "Se", "Hf", "Se", "Se", "Hf", "Se", "Se", "Hf", "Se", "Se", "Hf", "Se", "Se", "Hf", "Se", "Se", "Hf", "Se", "Se", "Hf", "Se", "Se", "Hf", "Se", "Se", "Te", "Te", "Te", "Te", "Te", "Te", "Te", "Te", "Te", "Te", "Te", "Te", "Pd", "Pd", "Pd", "Pd", "Pd", "Pd", "Pd", "Pd", "Pd", "Pd", "Pd", "Pd", "Te", "Te", "Te", "Te", "Te", "Te", "Te", "Te", "Te", "Te", "Te", "Te", "Te", "Te", "Te", "Te", "Te", "Te", "Te", "Te", "Te", "Te", "Te", "Te", "Pd", "Pd", "Pd", "Pd", "Pd", "Pd", "Pd", "Pd", "Pd", "Pd", "Pd", "Pd", "Te", "Te", "Te", "Te", "Te", "Te", "Te", "Te", "Te", "Te", "Te", "Te"], "positions_A": [[-8.729, -29.243, 20.519], [-8.709, -27.08, 22.083], [-6.858, -28.162, 18.942], [-10.601, -25.988, 20.556], [-10.597, -23.802, 22.08], [-8.738, -24.922, 18.961], [-12.478, -22.73, 20.515], [-12.477, -20.557, 22.057], [-10.602, -21.659, 18.933], [-6.848, -25.988, 20.504], [-6.852, -23.821, 22.06], [-4.976, -24.901, 18.932], [-8.726, -22.734, 20.503], [-8.74, -20.565, 22.057], [-6.858, -21.641, 18.94], [-10.606, -19.482, 20.483], [-10.6, -17.325, 22.058], [-8.723, -18.39, 18.934], [-4.98, -22.735, 20.503], [-4.996, -20.578, 22.081], [-3.111, -21.633, 18.961], [-6.858, -19.478, 20.516], [-6.869, -17.312, 22.08], [-4.97, -18.382, 18.992], [-8.729, -16.227, 20.502], [-8.725, -14.061, 22.059], [-6.831, -15.144, 18.958], [-3.104, -19.485, 20.556], [-3.098, -17.313, 22.111], [-1.236, -18.403, 18.995], [-4.974, -16.223, 20.553], [-4.975, -14.04, 22.08], [-3.084, -15.158, 18.992], [-6.851, -12.974, 20.502], [-6.856, -10.81, 22.059], [-4.965, -11.894, 18.94], [-4.978, -9.73, 20.505], [-4.969, -7.576, 22.082], [-3.109, -8.642, 18.936], [0.021, -0.013, 15.489], [-4.683, -4.85, 15.468], [-0.935, -3.768, 15.488], [-5.617, -8.671, 15.488], [-1.866, -7.565, 15.513], [1.871, -6.512, 15.491], [-6.59, -12.472, 15.49], [-2.838, -11.38, 15.514], [0.95, -10.314, 15.516], [-3.784, -15.179, 15.47], [-0.007, -14.078, 15.49], [-4.674, -18.99, 15.47], [0.627, -2.167, 14.002], [-4.055, -7.039, 14.03], [-0.316, -5.952, 14.029], [-5.009, -10.845, 14.029], [-1.251, -9.754, 14.066], [-6.884, -18.436, 14.034], [-5.963, -14.636, 14.01], [-2.2, -13.541, 14.033], [1.573, -12.464, 14.032], [-3.129, -17.341, 14.007], [0.631, -16.238, 14.01], [-4.053, -21.148, 14.01], [-7.186, -10.305, 12.589], [-2.5, -5.408, 12.608], [1.24, -4.337, 12.589], [-3.433, -9.216, 12.634], [0.307, -8.132, 12.635], [-5.33, -16.808, 12.605], [-4.389, -13.009, 12.609], [-0.626, -11.914, 12.636], [3.136, -10.844, 12.61], [-1.567, -15.702, 12.605], [2.195, -14.618, 12.591], [-2.49, -19.513, 12.604], [0.0, 0.0, 10.063], [-4.693, -4.877, 10.063], [-0.939, -3.793, 10.063], [-5.632, -8.671, 10.063], [-1.877, -7.587, 10.063], [1.877, -6.503, 10.063], [-6.57, -12.464, 10.063], [-2.816, -11.38, 10.063], [0.939, -10.296, 10.063], [-3.754, -15.174, 10.063], [0.0, -14.09, 10.063], [-4.693, -18.967, 10.063], [0.626, -2.168, 8.647], [-4.067, -7.045, 8.647], [-0.313, -5.961, 8.647], [-5.006, -10.838, 8.647], [-1.252, -9.754, 8.647], [-6.883, -18.425, 8.647], [-5.945, -14.632, 8.647], [-2.19, -13.548, 8.647], [1.564, -12.464, 8.647], [-3.129, -17.341, 8.647], [0.626, -16.257, 8.647], [-4.067, -21.134, 8.647], [-7.196, -10.296, 7.179], [-2.503, -5.419, 7.179], [1.252, -4.335, 7.179], [-3.442, -9.212, 7.179], [0.313, -8.129, 7.179], [-5.319, -16.799, 7.179], [-4.38, -13.006, 7.179], [-0.626, -11.922, 7.179], [3.129, -10.838, 7.179], [-1.564, -15.715, 7.179], [2.19, -14.632, 7.179], [-2.503, -19.509, 7.179]]}}], "run_times": ["starting structure from the learned potential PET-MAD, 2 runs (111 to 126 atoms): 25 to 27 s each on 16 vCPUs (Intel Xeon).", "r²SCAN+rVV10 relaxation in our DFT code, 2 runs (111 to 126 atoms): 1,573 to 2,030 s each on 60 vCPUs (Intel Xeon).", "r²SCAN+rVV10 single point in our DFT code, 2 runs (111 to 126 atoms): 321 to 386 s each on 60 vCPUs (Intel Xeon).", "r²SCAN+rVV10 single points on the whole and its two parts in our DFT code (126 atoms): 482 s on 60 vCPUs (AMD EPYC).", "r²SCAN+rVV10 single points on the whole and its two parts in our DFT code (111 atoms): 460 s on 60 vCPUs (Intel Xeon)."]}